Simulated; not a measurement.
{"molecule": "Cu(acac)(CNMe)", "what": "How (acetylacetonato)(methyl isocyanide)copper ionises, takes up an electron and breaks into ions, in the gas", "formula": "C7H10CuNO2", "ligands": {"acac": "acetylacetonato", "CNMe": "methyl isocyanide"}, "about": "Each species is calculated as one molecule in vacuum, in its lowest form found. Molecules are chosen to fill series, and some have never been made.", "series": ["The ions of Cu(CNMe)X, in the gas", "The ions of Cu(acac)L (L neutral), in the gas", "Ions by the loss of X from Cu(CNMe)X, in the gas", "Ions by the loss of acac from Cu(acac)L (L neutral), in the gas", "Ions by the loss of CNMe from Cu(CNMe)X, in the gas", "Ions by the loss of L from Cu(acac)L (L neutral), in the gas"], "method": {"program": "PySCF 2.15.1, with density fitting. Our own code converges most of its orbitals, by direct minimisation, moves the atoms, and does some of its sums in a faster order.", "structures": "Relaxed in ωB97X-D3(BJ) and def2-TZVP (def2-SVP on C and H past 12 atoms), with core potentials beyond Kr, and with diffuse s and p functions for an anion. Differences of its forces gave the harmonic vibrations. Hirshfeld's charges and spins rest on spherical, spin-restricted Hartree–Fock atoms in their ground configurations, with fractional fillings.", "search": "A neutral's shapes, conformers and spins were searched with the learned potential OrbMol-v2, and then with DFT. Each ion was relaxed in its likely spins, first in def2-SVP, from the neutral's structure, from forms that the potential proposed and, with up to 8 atoms, from stretched and bent ones. It's the lowest form that any start reached, even if its bonds changed. Other isomers weren't searched for, and may lie lower.", "energies": "Differences of single points on those structures, with all electrons and scalar relativity (X2C), in x2c-TZVPPall with diffuse s, p and d functions (on H, x2c-TZVPall with a diffuse s). Each electronic state is the lowest found in ωB97X-D3(BJ), and the other methods start from it. Open shells are unrestricted, and so is a singlet where that was found to lower it. The main method is ωB97M-V, whose VV10 term is added after convergence, and B2GP-PLYP is a double hybrid. Each species has the spin that is lowest in ωB97M-V, unless all three other functionals put another lower. PBE0, and r²SCAN more so, tend to spread a hole or an extra electron too widely, which makes such ions too stable. An anion counts only if it holds its electron, in ωB97M-V and at its own structure, since the energy of one that doesn't depends on the basis.", "shared_terms": "Every method's value includes the same spin–orbit shift, from two-component X2C with Boettger's screening, in a split-valence basis, with 30% exact and 70% non-collinear Slater exchange, whose spin part is scaled where a transition metal's spin would otherwise change. In tests that scaling itself lowered a state by up to 0.14 eV (2% of an ionisation energy), and which states had it isn't recorded. The shift can also miss much of a degenerate level's lowering, which matters most in small radicals of heavy metals. Adiabatic values and thresholds are for 0 K, with the same unscaled zero-point energies. Vertical ones have none. An affinity is positive where the anion lies below the neutral.", "neutrals_whose_search_was_refined_in_PBE0-D3(BJ)_in_dft": ["Cu(acac)(CNMe)", "acac", "Cu(acac)", "CNMe"]}, "checks_against_measurements": ["On 24 measured vertical ionisation energies of transition metals' compounds (d⁰ and d¹⁰ halides and oxides, metallocenes and two carbonyls), ωB97M-V is off by a mean of 0.22 eV (2.3%), which passes the limit of 5% that was set beforehand, as do its trends. It had no case like this one, so this counts as unchecked.", "On 23 measured adiabatic ionisation energies of transition metals' compounds (small oxides, carbonyls, Cp compounds and three monofluorides), ωB97M-V is off by a mean of 0.22 eV (2.9%), which passes the limit of 5% that was set beforehand, as do its trends. It had no case like this one, so this counts as unchecked.", "On 36 measured adiabatic electron affinities of transition metals' compounds (mostly oxides and carbonyls, with only two halides), ωB97M-V is off by a mean of 0.20 eV (9.8%), which passes the limit of 12% that was set beforehand, as do its trends. It had no case like this one, so this counts as unchecked.", "On 14 measured vertical detachment energies (two thirds of them of metal halides' closed-shell anions), ωB97M-V is off by a mean of 0.13 eV (2.7%), but that is too few to judge. It gave no value for 1 more. Its mean signed error is -2.0%, and its largest is 0.22 eV. Its differences between related molecules are 17% off, and 5 of the 5 that are clearly not zero have the right sign. The other methods' mean errors are PBE0-D3(BJ) 11.1% on 14, r²SCAN-D4 15.0% on 14, B2GP-PLYP-D3(BJ) 5.4% on 14, CCSD(T) 1.2% on 14.", "On 16 measured thresholds of dissociative ionisation (of halomethanes, three hydrides and three carbonyls), ωB97M-V is off by a mean of 0.25 eV (2.1%), which passes the limit of 3% that was set beforehand, as do its trends. It had no case like this one, so this counts as unchecked.", "Vertical affinities and the other thresholds have no check of their own."], "check_of_the_search": "120 of these molecules, of up to 25 atoms, were drawn at random and calculated again from other starts, with twice the search. Of 63 main-group ones, 59 kept their ionisation energies and adiabatic affinity within 0.05 eV (about 0.5% of an ionisation energy), and in 1 a value changed by over 0.2 eV or only one search found the ion. Of 57 with a transition metal, 54 kept their ionisation energies and adiabatic affinity within 0.05 eV (about 0.5% of an ionisation energy), and in none a value changed by over 0.2 eV or only one search found the ion.", "check_in_a_second_code": "Psi4 1.11 repeated ωB97M-V's single points for 56 small molecules drawn at random, from its own first guess and with no search for the electronic state. Of 99 adiabatic ionisation energies and affinities, 88 agree within 0.02 eV (about 0.2% of an ionisation energy, or 1% of an affinity), and 9 differ by over 0.1 eV. In 8 of those Psi4's total energies are the higher, as they would be if it stopped in a higher state. The median difference is 0.3 meV. ", "doubts": ["Some of these results are doubtful; see the notes after them."], "ionisation": {"vertical_ionisation_energy": {"eV": {"ωB97M-V": 7.39, "PBE0-D3(BJ)": 7.15, "r²SCAN-D4": 6.99, "B2GP-PLYP-D3(BJ)": 8.31}, "agreement": "They agree on its sign, and span 1.32 eV (18% of ωB97M-V's).", "of_which_eV": {"spin–orbit": -0.01}}, "adiabatic_ionisation_energy": {"eV": {"ωB97M-V": 6.89, "PBE0-D3(BJ)": 6.75, "r²SCAN-D4": 6.75, "B2GP-PLYP-D3(BJ)": 7.67}, "agreement": "They agree on its sign, and span 0.92 eV (13% of ωB97M-V's).", "of_which_eV": {"zero-point": 0.04, "spin–orbit": 0.0}}, "the_ion's_relaxation_from_the_neutral's_structure_in_ωB97M-V_eV": -0.53, "the_orbital_that_is_emptied_in_ωB97M-V": {"percent_on": {"Cu 3d": 48, "O 2p": 36, "C 2p": 8}, "rms_radius_Å": 1.8, "without_that_electron_it_is_a": "doublet"}}, "attachment": {"adiabatic_electron_affinity": {"eV": {"ωB97M-V": -0.02, "PBE0-D3(BJ)": 0.07, "r²SCAN-D4": 0.12, "B2GP-PLYP-D3(BJ)": -0.16}, "agreement": "They disagree on its sign, and span 0.28 eV.", "of_which_eV": {"zero-point": 0.1, "spin–orbit": 0.0}}, "anion's_vertical_detachment_energy": {"eV": {"ωB97M-V": 0.81, "PBE0-D3(BJ)": 0.93, "r²SCAN-D4": 0.9, "B2GP-PLYP-D3(BJ)": 0.68}, "agreement": "They agree on its sign, and span 0.25 eV (31% of ωB97M-V's).", "of_which_eV": {"spin–orbit": 0.0}}, "the_extra_electron's_orbital_in_the_relaxed_anion_in_ωB97M-V": {"percent_on": {"C 2p": 65, "N 2p": 11, "Cu 3d": 5, "beyond the free atoms' filled and partly filled shells": 9}, "rms_radius_Å": 2.1, "without_that_electron_it_is_a": "singlet"}, "notes": ["At the neutral's structure, Cu(acac)(CNMe)⁻ isn't bound in these calculations, so no vertical affinity is given.", "In ωB97M-V the anion lies above the neutral and a free electron, so it's at best metastable.", "With its dipole of 5.3 D in ωB97M-V, the neutral may hold an electron very weakly at its own structure, farther out than these bases reach."]}, "breaking": {"a_threshold_is": "The least energy that an electron has to bring, for two parts at rest in their lowest forms. An ion can appear later than that, since no barrier or rate of breaking is calculated, and attachment happens only at the molecule's resonances, which aren't calculated either. A negative threshold means that the step gives out energy. To break a bond into neutrals or an ion pair, an electron usually has to excite the molecule first, which can take several eV more than the energy given. Only the breaks that are listed were calculated, and another, such as one within a ligand or the loss of H2 or HX, may need less.", "breaks": [{"parts": [{"species": "Cu(CNMe)", "name": "(methyl isocyanide)copper", "spins": {"Cu(CNMe)": "doublet", "Cu(CNMe)⁺": "singlet", "Cu(CNMe)⁻": "singlet"}, "in_ωB97M-V_eV": {"adiabatic ionisation energy": 5.34, "adiabatic electron affinity, to Cu(CNMe)⁻ (as loosely held pieces)": 0.89}, "notes": ["Cu(CNMe)⁻ has 1 stretched or broken Cu–C bond (6.15 Å). Without the long bond, its pieces are Cu (Hirshfeld charge -0.84) and C2H3N (Hirshfeld charge -0.16).", "In the search's def2-SVP, the lowest form with the neutral's bonds is a singlet 0.3 eV higher, which may not be a minimum."]}, {"species": "acac", "name": "the neutral radical of the acetylacetonato ligand", "spins": {"acac": "doublet", "acac⁺": "singlet", "acac⁻": "singlet"}, "in_ωB97M-V_eV": {"adiabatic ionisation energy, to acac⁺ (rearranged)": 8.28, "adiabatic electron affinity": 2.71}, "notes": ["acac⁺ has 1 new O–C contact at a bonding distance (1.54 Å).", "In the search's def2-SVP, the lowest form with the neutral's bonds is a triplet 1.3 eV higher, which may not be a minimum."]}], "thresholds": [{"bond dissociation energy at 0 K": "Cu(acac)(CNMe) → Cu(CNMe) + acac", "eV": {"ωB97M-V": 4.42, "PBE0-D3(BJ)": 4.35, "r²SCAN-D4": 4.54, "B2GP-PLYP-D3(BJ)": 4.67}, "agreement": "They agree on its sign, and span 0.32 eV (7% of ωB97M-V's).", "of_which_eV": {"zero-point": -0.12, "spin–orbit": 0.0}}, {"dissociative ionisation": "e⁻ + Cu(acac)(CNMe) → Cu(CNMe)⁺ + acac + 2 e⁻", "eV": {"ωB97M-V": 9.76, "PBE0-D3(BJ)": 9.86, "r²SCAN-D4": 10.36, "B2GP-PLYP-D3(BJ)": 10.1}, "agreement": "They agree on its sign, and span 0.60 eV (6% of ωB97M-V's).", "of_which_eV": {"zero-point": -0.09, "spin–orbit": 0.0}, "dissociation_energy_of_Cu(acac)(CNMe)⁺_into_these_in_ωB97M-V_eV": 2.86}, {"dissociative ionisation": "e⁻ + Cu(acac)(CNMe) → Cu(CNMe) + acac⁺ (rearranged) + 2 e⁻", "eV": {"ωB97M-V": 12.7, "PBE0-D3(BJ)": 12.72, "r²SCAN-D4": 12.96, "B2GP-PLYP-D3(BJ)": 12.99}, "agreement": "They agree on its sign, and span 0.29 eV (2% of ωB97M-V's).", "of_which_eV": {"zero-point": -0.1, "spin–orbit": 0.0}, "dissociation_energy_of_Cu(acac)(CNMe)⁺_into_these_in_ωB97M-V_eV": 5.81}, {"dissociative attachment": "e⁻ + Cu(acac)(CNMe) → Cu(CNMe)⁻ (as loosely held pieces) + acac", "eV": {"ωB97M-V": 3.53, "PBE0-D3(BJ)": 3.54, "r²SCAN-D4": 3.95, "B2GP-PLYP-D3(BJ)": 3.92}, "agreement": "They agree on its sign, and span 0.42 eV (12% of ωB97M-V's).", "of_which_eV": {"zero-point": -0.15, "spin–orbit": 0.0}, "dissociation_energy_of_Cu(acac)(CNMe)⁻_into_these_in_ωB97M-V_eV": 3.5}, {"dissociative attachment": "e⁻ + Cu(acac)(CNMe) → Cu(CNMe) + acac⁻", "eV": {"ωB97M-V": 1.7, "PBE0-D3(BJ)": 1.66, "r²SCAN-D4": 1.83, "B2GP-PLYP-D3(BJ)": 1.86}, "agreement": "They agree on its sign, and span 0.20 eV (12% of ωB97M-V's).", "of_which_eV": {"zero-point": -0.11, "spin–orbit": 0.0}, "dissociation_energy_of_Cu(acac)(CNMe)⁻_into_these_in_ωB97M-V_eV": 1.68}, {"ion pair": "e⁻ + Cu(acac)(CNMe) → Cu(CNMe)⁺ + acac⁻ + e⁻", "eV": {"ωB97M-V": 7.04, "PBE0-D3(BJ)": 7.17, "r²SCAN-D4": 7.65, "B2GP-PLYP-D3(BJ)": 7.29}, "agreement": "They agree on its sign, and span 0.61 eV (9% of ωB97M-V's).", "of_which_eV": {"zero-point": -0.08, "spin–orbit": 0.0}}]}, {"parts": [{"species": "Cu(acac)", "name": "(acetylacetonato)copper", "spins": {"Cu(acac)": "singlet", "Cu(acac)⁺": "doublet", "Cu(acac)⁻": "doublet"}, "in_ωB97M-V_eV": {"adiabatic ionisation energy": 7.74, "adiabatic electron affinity": 0.3}}, {"species": "CNMe", "name": "methyl isocyanide", "spins": {"CNMe": "singlet", "CNMe⁺": "doublet", "CNMe⁻": "doublet"}, "in_ωB97M-V_eV": {"adiabatic ionisation energy": 11.43, "adiabatic electron affinity, to CNMe⁻ (as loosely held pieces)": -0.23}, "notes": ["CNMe⁻ has 1 stretched or broken N–C bond (3.40 Å). Without the long bond, its pieces are CN (Hirshfeld charge -0.92) and CH3 (Hirshfeld charge -0.08).", "In the search's def2-SVP, the lowest form with the neutral's bonds is a doublet 0.9 eV higher, which may not be a minimum."]}], "thresholds": [{"bond dissociation energy at 0 K": "Cu(acac)(CNMe) → Cu(acac) + CNMe", "eV": {"ωB97M-V": 1.66, "PBE0-D3(BJ)": 1.86, "r²SCAN-D4": 2.2, "B2GP-PLYP-D3(BJ)": 1.93}, "agreement": "They agree on its sign, and span 0.54 eV (33% of ωB97M-V's).", "of_which_eV": {"zero-point": -0.06, "spin–orbit": 0.0}}, {"dissociative ionisation": "e⁻ + Cu(acac)(CNMe) → Cu(acac)⁺ + CNMe + 2 e⁻", "eV": {"ωB97M-V": 9.4, "PBE0-D3(BJ)": 9.34, "r²SCAN-D4": 9.46, "B2GP-PLYP-D3(BJ)": 10.34}, "agreement": "They agree on its sign, and span 1.00 eV (11% of ωB97M-V's).", "of_which_eV": {"zero-point": -0.05, "spin–orbit": 0.0}, "dissociation_energy_of_Cu(acac)(CNMe)⁺_into_these_in_ωB97M-V_eV": 2.5}, {"dissociative ionisation": "e⁻ + Cu(acac)(CNMe) → Cu(acac) + CNMe⁺ + 2 e⁻", "eV": {"ωB97M-V": 13.1, "PBE0-D3(BJ)": 13.05, "r²SCAN-D4": 13.26, "B2GP-PLYP-D3(BJ)": 13.2}, "agreement": "They agree on its sign, and span 0.21 eV (2% of ωB97M-V's).", "of_which_eV": {"zero-point": -0.05, "spin–orbit": 0.0}, "dissociation_energy_of_Cu(acac)(CNMe)⁺_into_these_in_ωB97M-V_eV": 6.2}, {"dissociative attachment": "e⁻ + Cu(acac)(CNMe) → Cu(acac)⁻ + CNMe", "eV": {"ωB97M-V": 1.37, "PBE0-D3(BJ)": 1.45, "r²SCAN-D4": 1.69, "B2GP-PLYP-D3(BJ)": 1.66}, "agreement": "They agree on its sign, and span 0.32 eV (23% of ωB97M-V's).", "of_which_eV": {"zero-point": -0.11, "spin–orbit": 0.0}, "dissociation_energy_of_Cu(acac)(CNMe)⁻_into_these_in_ωB97M-V_eV": 1.34}, {"dissociative attachment": "e⁻ + Cu(acac)(CNMe) → Cu(acac) + CNMe⁻ (as loosely held pieces)", "eV": {"ωB97M-V": 1.9, "PBE0-D3(BJ)": 2.18, "r²SCAN-D4": 2.3, "B2GP-PLYP-D3(BJ)": 2.1}, "agreement": "They agree on its sign, and span 0.40 eV (21% of ωB97M-V's).", "of_which_eV": {"zero-point": -0.31, "spin–orbit": 0.0}, "dissociation_energy_of_Cu(acac)(CNMe)⁻_into_these_in_ωB97M-V_eV": 1.87}, {"ion pair": "e⁻ + Cu(acac)(CNMe) → Cu(acac)⁺ + CNMe⁻ (as loosely held pieces) + e⁻", "eV": {"ωB97M-V": 9.63, "PBE0-D3(BJ)": 9.66, "r²SCAN-D4": 9.55, "B2GP-PLYP-D3(BJ)": 10.51}, "agreement": "They agree on its sign, and span 0.96 eV (10% of ωB97M-V's).", "of_which_eV": {"zero-point": -0.3, "spin–orbit": 0.0}}]}], "notes": ["In ωB97M-V the lowest dissociative ionisation here is e⁻ + Cu(acac)(CNMe) → Cu(acac)⁺ + CNMe + 2 e⁻, at 9.40 eV. Another is lower in B2GP-PLYP-D3(BJ).", "In ωB97M-V the lowest dissociative attachment here is e⁻ + Cu(acac)(CNMe) → Cu(acac)⁻ + CNMe, at 1.37 eV. It's the lowest in the other methods too."]}, "structures": [{"species": "Cu(acac)(CNMe)", "spin": "singlet", "in_ωB97X-D3(BJ)": {"parts": [{"part": "Cu", "count": 1, "Hirshfeld_charge_e": 0.36}, {"part": "acac", "count": 1, "distances_Å": {"Cu–O": [1.976, 1.976]}, "Hirshfeld_charge_e": -0.47}, {"part": "CNMe", "count": 1, "distances_Å": {"Cu–C": 1.847}, "Hirshfeld_charge_e": 0.11}], "angles_degrees": {"C–Cu–O": [132, 133], "O–Cu–O": [95]}, "zero_point_energy_eV": 4.375, "atoms_Å": "Cu 0.000 0.000 0.000; C -3.302 2.564 -0.809; C -2.436 1.522 -0.129; O -1.315 1.309 -0.681; C -2.930 0.887 1.030; C -2.257 -0.101 1.779; C -2.944 -0.675 3.002; O -1.108 -0.575 1.532; H -3.485 2.252 -1.849; H -2.750 3.516 -0.847; H -4.263 2.720 -0.300; H -3.920 1.186 1.377; H -2.307 -0.502 3.883; H -3.938 -0.241 3.179; H -3.038 -1.765 2.879; C 1.676 -0.513 -0.582; N 2.729 -0.838 -0.946; C 4.018 -1.236 -1.390; H 3.915 -1.929 -2.236; H 4.553 -1.736 -0.571; H 4.586 -0.351 -1.711"}}, {"species": "Cu(acac)(CNMe)⁺", "spin": "doublet", "⟨S²⟩_in_ωB97M-V": 0.75, "spins_relaxed": ["doublet", "quartet"], "starts_relaxed": {"by the learned potential": 30, "by DFT": 4}, "in_ωB97X-D3(BJ)": {"parts": [{"part": "Cu", "count": 1, "Hirshfeld_charge_e": 0.69, "Hirshfeld_spin": 0.62}, {"part": "acac", "count": 1, "distances_Å": {"Cu–O": [1.804, 1.869]}, "Hirshfeld_charge_e": -0.02, "Hirshfeld_spin": 0.36}, {"part": "CNMe", "count": 1, "distances_Å": {"Cu–C": 1.975}, "Hirshfeld_charge_e": 0.32, "Hirshfeld_spin": 0.02}], "angles_degrees": {"C–Cu–O": [103, 159], "O–Cu–O": [98]}, "zero_point_energy_eV": 4.412, "atoms_Å": "Cu 0.000 0.000 0.000; C -2.604 2.824 -1.549; C -2.064 1.756 -0.641; O -0.895 1.327 -0.964; C -2.816 1.304 0.455; C -2.392 0.315 1.348; C -3.250 -0.116 2.499; O -1.257 -0.293 1.261; H -2.649 2.430 -2.576; H -1.907 3.676 -1.554; H -3.600 3.163 -1.239; H -3.795 1.753 0.620; H -2.701 0.053 3.438; H -4.203 0.426 2.526; H -3.440 -1.198 2.420; C 1.699 -0.200 -0.988; N 2.669 -0.279 -1.594; C 3.878 -0.374 -2.353; H 3.708 -1.053 -3.199; H 4.671 -0.767 -1.702; H 4.143 0.628 -2.715"}}, {"species": "Cu(acac)(CNMe)⁻", "spin": "doublet", "⟨S²⟩_in_ωB97M-V": 0.76, "starts_relaxed": {"by the learned potential": 26, "by DFT": 2}, "in_ωB97X-D3(BJ)": {"parts": [{"part": "Cu", "count": 1, "Hirshfeld_charge_e": 0.26, "Hirshfeld_spin": 0.16}, {"part": "acac", "count": 1, "distances_Å": {"Cu–O": [2.075, 2.082]}, "Hirshfeld_charge_e": -0.64, "Hirshfeld_spin": 0.02}, {"part": "CNMe", "count": 1, "distances_Å": {"Cu–C": 1.853}, "Hirshfeld_charge_e": -0.62, "Hirshfeld_spin": 0.83}], "angles_degrees": {"C–Cu–O": [135, 136], "O–Cu–O": [88]}, "zero_point_energy_eV": 4.277, "atoms_Å": "Cu 0.000 0.000 0.000; C -1.216 3.915 1.571; C -1.322 2.460 1.124; O -0.261 1.945 0.696; C -2.584 1.825 1.229; C -2.840 0.482 0.859; C -4.259 -0.049 1.038; O -2.010 -0.334 0.392; H -0.861 4.523 0.724; H -0.459 3.988 2.368; H -2.170 4.323 1.937; H -3.416 2.411 1.624; H -4.230 -0.922 1.709; H -4.951 0.702 1.448; H -4.635 -0.397 0.063; C 1.437 -1.008 -0.594; N 2.363 -1.635 -1.122; C 2.611 -1.625 -2.573; H 2.561 -2.656 -2.966; H 3.627 -1.242 -2.773; H 1.876 -0.996 -3.115"}}], "notes_on_the_results": {"doubts": ["The double hybrid lies 0.93 eV outside the other functionals' range for the vertical ionisation energy (and over 0.6 eV for the adiabatic ionisation energy and 2 thresholds). Either side may be wrong, as where one determinant describes a species badly."]}, "run_times": ["ωB97X-D3(BJ) relaxations of a neutral species, with its vibrations, and its single points in four functionals and with spin–orbit coupling, and its ions at that structure, its Hartree–Fock orbitals and its dipole in small fields, in PySCF (21 atoms): 1,210 s on 16 vCPUs (AMD EPYC).", "search over the ions' shapes, conformers and spins, with the learned potential OrbMol-v2, 5 runs (6 to 21 atoms): 18 to 151 s each on 4 vCPUs (AMD EPYC, Intel Xeon).", "ωB97X-D3(BJ) relaxations of a cation, with its vibrations, and its single points in four functionals and with spin–orbit coupling, in PySCF (21 atoms): 1,904 s on 16 vCPUs (AMD EPYC).", "ωB97X-D3(BJ) relaxations of an anion, with its vibrations, and its single points in four functionals and with spin–orbit coupling, in PySCF (21 atoms): 1,619 s on 16 vCPUs (AMD EPYC).", "search over shapes, conformers and spins, with the learned potential OrbMol-v2 (7 atoms): 22 s on 4 vCPUs (AMD EPYC).", "ωB97X-D3(BJ) relaxations of a neutral species, with its vibrations, and its single points in four functionals and with spin–orbit coupling, and its ions at that structure, its Hartree–Fock orbitals and its dipole in small fields, in PySCF, 2 runs (6 to 7 atoms): 98 to 484 s each on 4 vCPUs (AMD EPYC).", "ωB97X-D3(BJ) relaxations of a cation, with its vibrations, and its single points in four functionals and with spin–orbit coupling, in PySCF, 2 runs (6 to 7 atoms): 166 to 226 s each on 4 vCPUs (AMD EPYC).", "ωB97X-D3(BJ) relaxations of an anion, with its vibrations, and its single points in four functionals and with spin–orbit coupling, in PySCF, 2 runs (6 to 7 atoms): 338 to 817 s each on 4 vCPUs (AMD EPYC).", "ωB97X-D3(BJ) relaxations of a neutral species, with its vibrations, and its single points in four functionals and with spin–orbit coupling, and its ions at that structure, its Hartree–Fock orbitals and its dipole in small fields, in PySCF, 2 runs (14 to 15 atoms): 653 to 777 s each on 8 vCPUs (AMD EPYC, Intel Xeon).", "ωB97X-D3(BJ) relaxations of a cation, with its vibrations, and its single points in four functionals and with spin–orbit coupling, in PySCF, 2 runs (14 to 15 atoms): 431 to 1,081 s each on 8 vCPUs (AMD EPYC).", "ωB97X-D3(BJ) relaxations of an anion, with its vibrations, and its single points in four functionals and with spin–orbit coupling, in PySCF, 2 runs (14 to 15 atoms): 517 to 1,000 s each on 8 vCPUs (AMD EPYC, Intel Xeon)."]}